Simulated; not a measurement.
{"formula": "Tl4WO5", "space_group": "I4/m", "property": "band gap", "method": {"name": "HSE06, without phonons or spin–orbit coupling, but for the values that name the coupling", "program": "dft", "known_error": "In our tests on 25 oxides of early transition metals to which it gave 2 to 4 eV, HSE06 missed the measured gap, mostly an edge of absorption, by 0.4 eV on average, and was usually too wide."}, "notes": ["HSE06's band edges were sought on its k-mesh, at points where the ground state's bands lie at or near their edges, and where its own levels pointed to a narrower gap. So a place that symmetry doesn't fix is usually taken from those bands, and is only rough.", "The change that spin–orbit coupling makes to the gap is from HSE06 made self-consistent with it.", "Coordinates of k are in the reciprocal axes of the conventional cell."], "values": {"band_gap_eV": 2.51, "gap_type": "indirect", "valence_top_at": "near k = (1, 0, 0.26)", "conduction_bottom_at": "near k = (0.27, 0.27, 0.14)", "least_direct_gap_eV": 2.79, "least_direct_gap_at": "zone-boundary point k = (0.5, 0.5, 0)", "band_gap_with_spin_orbit_eV": 2.39, "least_direct_gap_with_spin_orbit_eV": 2.63}, "structure": {"cell": {"a": 9.654, "c": 3.894}, "sites": [["Tl", "8h", 0.2007, 0.4091, 0], ["W", "2a", 0, 0, 0], ["O", "2b", 0, 0, 0.5], ["O", "8h", 0.1427, 0.8616, 0]], "relaxed_in": "r²SCAN", "starting_structure": "a calculated one from the Alexandria database"}, "ground_state": {"method": "r²SCAN", "program": "dft", "energy_above_hull_meV_per_atom": 11, "band_gap_eV": 2.02, "band_gap_with_spin_orbit_eV": 1.89, "magnetic_order": "none"}, "run_times": {"this_property": ["HSE06 single point with band energies, 2 runs (10 atoms): 8 s (24 k-points, bands at 2 k-points) and 17 s (81 k-points, bands at 9 k-points) on 16 vCPUs (Intel Xeon).", "HSE06+SOC single point with band energies (10 atoms, 24 k-points, bands at 2 k-points): 95 s on 16 vCPUs (Intel Xeon).", "Together these used 32 vCPU-minutes."]}}